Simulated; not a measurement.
{"formula": "TiNb5Mo6", "space_group": "Immm", "property": "plasma frequency and Fermi velocity", "method": {"name": "r²SCAN", "program": "The DFT code and BoltzTraP2 26.3.1", "known_error": "In our tests on 28 metals, its plasma frequencies missed the measured ones by 13% in the median and were mostly too high, most of all in the magnets Fe and FeSn, at 1.7 and 2.6 times the measured."}, "notes": ["BoltzTraP2 interpolated the bands from 9786 irreducible k-points. The sums over the Fermi surface are at 300 K, without spin–orbit coupling. The plasma frequency is Drude's, unscreened. All electrons are taken to have one mean free path λ, which isn't calculated. Correlations that make electrons heavier are left out."], "structure": {"cell": {"a": 4.536, "b": 6.42, "c": 13.607}, "sites": [["Ti", "2a", 0, 0, 0], ["Nb", "2d", 0.5, 0, 0.5], ["Nb", "4i", 0, 0, 0.3332], ["Nb", "4j", 0.5, 0, 0.1647], ["Mo", "4h", 0, 0.2494, 0.5], ["Mo", "8l", 0, 0.2504, 0.1668]], "relaxed_in": "r²SCAN", "starting_structure": "a calculated one from the Alexandria database"}, "values": {"plasma_frequency_eV": 7.03, "rms_fermi_velocity_1e5_m_per_s": 6.44, "resistivity_times_mean_free_path_1e-16_ohm_m2": 7.02, "lowest_plasma_frequency_eV": 6.5, "highest_plasma_frequency_eV": 7.67, "resistivity_times_mean_free_path_along_best_axis_1e-16_ohm_m2": 6.02, "resistivity_times_mean_free_path_along_worst_axis_1e-16_ohm_m2": 8.4}, "ground_state": {"method": "r²SCAN", "program": "dft", "energy_above_hull_meV_per_atom": 17, "magnetic_order": "none"}, "notes_on_the_results": {"notes": ["The plasma frequency is 7.67 eV along b, 6.86 along c and 6.50 along a, with a root mean square of 7.03. On their own k-mesh, these sums have 0.75 states per eV and atom at the Fermi level.", "The resistivity times λ is 6.02 × 10⁻¹⁶ Ω m² along b, 7.02 along c and 8.40 along a, with a harmonic mean of 7.02."]}, "run_times": {"this_property": ["r²SCAN single point with band energies, 22 runs (12 atoms, 240 k-points): from 12 s (bands at 77 k-points) to 52 s (bands at 1,087 k-points) on 16 vCPUs (AMD EPYC), summing to 12 min.", "BoltzTraP2, band interpolation and Boltzmann transport, 4 runs (12 atoms): from 9 s (13 bands, 77 irreducible k-points) to 19 s (14 bands, 1,178 irreducible k-points) on 4 vCPUs (AMD EPYC), summing to 50 s.", "BoltzTraP2, band interpolation and Boltzmann transport, 2 runs (12 atoms, 14 bands): 44 s (3,306 irreducible k-points) and 7.5 min (9,786 irreducible k-points) on 32 vCPUs (AMD EPYC).", "Together these used 7.6 vCPU-hours."]}}